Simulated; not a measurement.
{"formula": "C7H11ClCuN2O", "space_group": "P-1", "property": "relaxed structure and formation energy", "method": {"name": "r²SCAN+rVV10", "program": "dft", "known_error": "On molecular and organic crystals with hydrogen in our tests, none with a Hubbard U, it put 14 formation energies 0.1 eV per atom below their measured enthalpies, and made volumes 5% too small, on average. Its competing phases and elements may have used any of our builds. Put on one zero, their energies agreed within 0.13 meV per atom in nine of ten, but about one magnetic run in fifty ended in another state."}, "notes": ["DFT took every step of the relaxation. No distortion of lower symmetry was looked for, except any that an order of spins or orbitals brings, so the crystal may be unstable against one.", "The hull is built from a list of measured and predicted phases of these elements, in the same method. Most of those were relaxed by a learned potential and then loosely by DFT, which in a few left the potential's cell as it was.", "In our tests the cohesive energies of 22 transition metals missed by 0.4 eV per atom on average, and a compound carries its elements' errors in proportion.", "The formation energy leaves out zero-point energy, which matters with so much hydrogen.", "The cohesive energy is relative to free atoms, and not to free molecules.", "An organic compound can lie far above the hull and still keep, since its bonds change only over high barriers.", "The groups are judged by their atoms' distances, and leave out bonds to metals.", "A label such as N1 counts that element's sites, in the structure's order.", "The formation energy is relative to N₂ molecules, H₂ molecules, fcc Cu, graphite, O₂ molecules and Cl₂ molecules.", "Our list of phases has no other structure of this formula, so none was compared.", "r²SCAN binds monovalent Cu in oxides too weakly against divalent Cu and the metal, by about 0.1 eV for each Cu atom in our test against measurement. So it makes Cu₂O unstable against CuO and Cu, though the real one is stable. r²SCAN binds monovalent Cu in halides too weakly against divalent Cu and the metal, by 0.3 to 0.5 eV for each Cu atom in our tests against measurement. So it makes the real CuCl, CuBr and CuI unstable, and halides with less Cu too stable.", "Without a U, the gap in r²SCAN+rVV10 of a compound with moments on an open d shell can be several times too narrow.", "r²SCAN+rVV10 can choose the wrong magnetic order, or give one to a crystal that really has none."], "caution": "Some of these results are doubtful; see the notes after them.", "values": {"formation_energy_eV_per_atom": -0.205, "energy_above_hull_meV_per_atom": 212, "cohesive_energy_eV_per_atom": 4.45, "band_gap_eV": 1.77, "gap_is_direct": false, "least_direct_gap_eV": 1.8, "density_g_per_cm3": 1.86, "volume_Å3_per_atom": 9.24, "magnetic_order": "antiferromagnetic", "kind_of_order_is_decided_in_this_method": true, "net_moment_μB_per_formula_unit": 0.0, "covalent_groups_of_non_metals_per_formula_unit": {"C7H11N2O": 1}, "dimensions_of_bonding": 0, "is_polar": false, "nearest_neighbours_Å": {"H–C": 1.08, "N–C": 1.34, "C–O": 1.41, "Cu–O": 1.91, "Cu–Cl": 2.21}, "neighbours": {"N1": "1 C at 1.34 Å, 1 N at 1.36 Å (C–N–N 107°) and 1 Cu at 1.95 Å", "N2": "2 C at 1.35 and 1.45 Å and 1 N at 1.36 Å", "H1, H2, H3, H4, H5, H6, H7, H8, H9, H10 and H11": "1 C at 1.08 to 1.10 Å", "Cu": "2 O at 1.91 and 1.94 Å, 1 N at 1.95 Å and 1 Cl at 2.21 Å [CuO₂NCl, with angles of 76 to 163°]", "C1 and C5": "1 N at 1.34 to 1.35 Å and 2 C at 1.39 to 1.48 Å", "C2": "1 H at 1.08 Å and 2 C at 1.39 and 1.40 Å (C–C–C 107°)", "C3 and C6": "3 H at 1.09 Å and 1 C at 1.48 Å", "C4": "2 H at 1.10 Å (108° apart), 1 O at 1.41 Å and 1 C at 1.52 Å (O–C–C 110°)", "C7": "2 H at 1.09 Å (109° apart), 1 N at 1.45 Å and 1 C at 1.52 Å (N–C–C 113°)", "O": "1 C at 1.41 Å and 2 Cu at 1.91 and 1.94 Å", "Cl": "1 Cu at 2.21 Å"}, "shortest_distances_of_other_pairs_Å": {"Cu–Cu": 3.04}, "lowest_mixture_of_other_formulas": [{"formula": "NH3·H2O", "space_group": "Pbca", "share_of_atoms": 0.304, "formation_energy_eV_per_atom": -0.675}, {"formula": "C", "share_of_atoms": 0.283}, {"formula": "NH4Cl", "space_group": "P-43m", "share_of_atoms": 0.261, "formation_energy_eV_per_atom": -0.706, "structure_is_from": "the Materials Project"}, {"formula": "CH4", "space_group": "I-43m", "share_of_atoms": 0.109, "formation_energy_eV_per_atom": -0.258, "structure_is_from": "the Materials Project"}, {"formula": "Cu", "share_of_atoms": 0.043}], "energy_above_that_mixture_meV_per_atom": 212}, "measured": ["Measured at an unlisted temperature: a = 4.401 Å, b = 8.266 Å, c = 12.976 Å, α = 82.02°, β = 87.00° and γ = 79.24° (Shi et al., CrystEngComm, 2014; COD 7216757). The relaxed volume is 7.4% smaller. In the measured cell, the relaxed fractional coordinates put every atom but H within 0.12 Å of its measured place, and every H within 0.57 Å. A measured place of H is often rough, above all where it was found with X-rays, which hardly see H and put it too near the atom that it is bonded to.", "Measured: volume 9.98 Å³/atom (293 K, diffraction)."], "structure": {"cell": {"a": 4.147, "b": 8.169, "c": 12.891, "alpha": 81.28, "beta": 87.98, "gamma": 80.08}, "sites": [["N", "2i", 0.1153, 0.3752, 0.2385], ["N", "2i", 0.3096, 0.2227, 0.2394], ["H", "2i", 0.0065, 0.1801, 0.4749], ["H", "2i", 0.1287, 0.0996, 0.0668], ["H", "2i", 0.1433, 0.3971, 0.6022], ["H", "2i", 0.3982, 0.409, 0.7064], ["H", "2i", 0.2534, 0.048, 0.6562], ["H", "2i", 0.3302, 0.7245, 0.8705], ["H", "2i", 0.3564, 0.941, 0.8342], ["H", "2i", 0.458, 0.1612, 0.987], ["H", "2i", 0.4462, 0.9033, 0.4391], ["H", "2i", 0.4098, 0.8699, 0.3074], ["H", "2i", 0.4452, 0.5286, 0.5818], ["Cu", "2i", 0.0499, 0.536, 0.1101], ["C", "2i", 0.0298, 0.6261, 0.6668], ["C", "2i", 0.0788, 0.2195, 0.3951], ["C", "2i", 0.2674, 0.482, 0.6381], ["C", "2i", 0.2916, 0.1932, 0.0516], ["C", "2i", 0.2955, 0.1257, 0.3334], ["C", "2i", 0.4845, 0.9535, 0.3572], ["C", "2i", 0.5019, 0.1851, 0.147], ["O", "2i", 0.1127, 0.3564, 0.0248], ["Cl", "2i", 0.0852, 0.7696, 0.1722]], "relaxed_in": "r²SCAN+rVV10", "before_relaxation": {"source": "a measured one from the Crystallography Open Database", "space_group": "P-1", "cell": {"a": 4.401, "b": 8.266, "c": 12.976, "alpha": 82.02, "beta": 87, "gamma": 79.24}, "sites": [["N", "2i", 0.1138, 0.3791, 0.2365], ["N", "2i", 0.301, 0.2271, 0.2364], ["H", "2i", 0.0277, 0.1926, 0.4596], ["H", "2i", 0.1366, 0.1189, 0.0681], ["H", "2i", 0.1841, 0.4452, 0.5781], ["H", "2i", 0.2862, 0.3946, 0.6938], ["H", "2i", 0.3092, 0.0337, 0.652], ["H", "2i", 0.3807, 0.7322, 0.8754], ["H", "2i", 0.3945, 0.921, 0.845], ["H", "2i", 0.4059, 0.163, 0.9914], ["H", "2i", 0.4201, 0.9139, 0.4206], ["H", "2i", 0.4301, 0.8938, 0.3021], ["H", "2i", 0.4475, 0.5213, 0.6194], ["Cu", "2i", 0.0515, 0.538, 0.108], ["C", "2i", 0.0226, 0.6211, 0.6682], ["C", "2i", 0.0844, 0.2257, 0.391], ["C", "2i", 0.2502, 0.4783, 0.6382], ["C", "2i", 0.2783, 0.1961, 0.0508], ["C", "2i", 0.289, 0.1337, 0.3284], ["C", "2i", 0.4742, 0.9614, 0.3519], ["C", "2i", 0.4804, 0.1891, 0.1419], ["O", "2i", 0.1074, 0.3592, 0.0247], ["Cl", "2i", 0.1021, 0.7675, 0.1695]]}}, "notes_on_the_results": {"notes": ["Some of its opposed spins lie within one molecule or ion, so they may only be paired there, with no long-range order.", "Its volume ends 7% smaller than in the measured structure from which it began. The calculation leaves out thermal and zero-point expansion.", "Through its 1 N, 2 O and 1 Cl, Cu shares an edge with 1 Cu. That count leaves out C.", "The strongest bonds, judged by their lengths, form separate Cu₂C₁₄O₂N₄H₂₂Cl₂ groups, and the shortest contact between those is H–H at 2.24 Å. Between atoms other than H it is C–O at 3.34 Å.", "The band gap is indirect, from the zone-boundary point k = (0, 0.5, 0) to the zone-boundary point k = (0.5, 0.5, 0). The least direct gap lies at a point near k = (−0.42, 0.19, 0.07). Here k is in the reciprocal axes of the conventional cell."]}, "run_times": {"relaxation_and_ground_state": ["The learned potential PET-MAD, first guess at the structure, which DFT may not use (46 atoms): 40 s on 4 vCPUs (AMD EPYC).", "r²SCAN+rVV10 single point, 60 runs: from 6 s (46 atoms, 16 k-points, light settings) to 61 s (46 atoms, 96 k-points, spin-polarised, light settings) on 16 vCPUs, summing to 18 min.", "r²SCAN+rVV10 relaxation, 11 runs (46 atoms, spin-polarised): from 13 s (30 k-points, 2 steps) to 1.7 min (30 k-points, 16 steps) on 16 vCPUs (AMD EPYC), summing to 9.4 min.", "r²SCAN+rVV10 single point with band energies, 2 runs (46 atoms, 108 k-points, spin-polarised): 1.9 min (bands at 96 k-points) and 2.1 min (bands at 126 k-points) on 16 vCPUs (AMD EPYC).", "Together these used 8.5 vCPU-hours."]}}